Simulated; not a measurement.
{"formula": "MgRu2P2", "space_group": "I4/mmm", "property": "Bader charges", "method": {"name": "r²SCAN, with Bader's analysis of the density", "program": "our DFT code", "known_error": "In our tests on over 100 crystals, our DFT code's and VASP's mean charges of an element differed by 0.01 e in the median, and by about 0.3 e at most, in perchlorates, where our DFT code's match a calculation with all the electrons."}, "notes": ["A Bader charge is not an oxidation state: in a salt it's usually smaller, and in an alloy it also counts how the atoms share the space.", "Our own script averages the atoms' charges, and gives any maximum of the density on a bond between two like atoms of a non-metal or metalloid to those atoms.", "Electrons between the atoms, as in an electride, count as an atom's unless the density has a maximum there."], "values": {"mean_charges_e": {"Mg": 1.65, "Ru": -0.43, "P": -0.4}, "mean_basin_volumes_Å3": {"Mg": 6.2, "Ru": 18.1, "P": 15.8}}, "structure": {"cell": {"a": 4.05, "c": 9.011}, "sites": [["Mg", "2a", 0, 0, 0], ["Ru", "4d", 0, 0.5, 0.25], ["P", "4e", 0, 0, 0.3749]], "relaxed_in": "r²SCAN", "starting_structure": "a calculated one from the Alexandria database"}, "ground_state": {"method": "r²SCAN", "program": "our DFT code", "energy_above_hull_meV_per_atom": 0, "magnetic_order": "none"}, "run_times": {"this_property": ["Our DFT code, r²SCAN single point with Bader charges (5 atoms, 1,152 k-points): 12 s on 4 vCPUs (AMD EPYC)."]}}